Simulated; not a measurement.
{"formula": "La2MgCu4Zn3", "space_group": "P-4m2", "property": "relaxed structure and formation energy", "method": {"name": "r²SCAN", "program": "dft", "known_error": "On alloys and other crystals with few anions or none in our tests, it missed measured formation enthalpies by 0.05 eV per atom and volumes by 1.5% on average. Its competing phases and elements may have used any of our builds. Put on one zero, their energies agreed within 0.13 meV per atom in nine of ten, but about one magnetic run in fifty ended in another state."}, "notes": ["The hull is built from a list of measured and predicted phases of these elements, in the same method. Most of those were relaxed by a learned potential and then loosely by DFT, which in a few left the potential's cell as it was.", "In our tests the cohesive energies of 22 transition metals missed by 0.4 eV per atom on average, and a compound carries its elements' errors in proportion.", "The states at the Fermi level are averaged over about 0.1 eV.", "A label such as Cu1 counts that element's sites, in the structure's order.", "The formation energy is relative to double hcp La, hcp Mg, fcc Cu and hcp Zn.", "Our list of phases has no other structure of this formula, so none was compared."], "values": {"formation_energy_eV_per_atom": -0.201, "energy_above_hull_meV_per_atom": 67, "cohesive_energy_eV_per_atom": 3.16, "band_gap_eV": 0.0, "states_at_fermi_level_per_eV_per_atom": 0.71, "unenhanced_sommerfeld_coefficient_mJ_per_K2_per_mol_of_atoms": 1.67, "density_g_per_cm3": 6.63, "volume_Å3_per_atom": 18.86, "magnetic_order": "none", "dimensions_of_bonding": 3, "is_polar": false, "nearest_neighbours_Å": {"Cu–Zn": 2.45, "Mg–Cu": 2.62, "La–Zn": 3.22}, "neighbours": {"La": "6 Zn (4 at 3.22 and 2 at 3.53 Å), 8 Cu (4 at 3.24 and 4 at 3.25 Å) and 2 Mg at 3.53 Å", "Mg": "4 Cu at 2.62 Å, 4 Zn at 2.98 Å and 4 La at 3.53 Å [distorted cuboctahedron]", "Cu1 and Cu2": "4 Zn at 2.45 Å, 4 Cu at 2.98 Å and 4 La at 3.24 Å [distorted cuboctahedron]", "Cu3": "3 Zn (1 at 2.50 and 2 at 2.62 Å), 2 Mg at 2.62 Å and 4 La at 3.25 Å", "Zn1": "4 Cu at 2.62 Å, 4 Mg at 2.98 Å and 4 La at 3.53 Å [distorted cuboctahedron]", "Zn2": "5 Cu (4 at 2.45 and 1 at 2.50 Å) and 4 La at 3.22 Å"}, "shortest_distances_of_other_pairs_Å": {"Zn–Zn": 3.88}, "lowest_mixture_of_other_formulas": [{"formula": "LaMgCu5", "space_group": "Pnma", "share_of_atoms": 0.467, "formation_energy_eV_per_atom": -0.171, "structure_is_from": "Alexandria"}, {"formula": "LaZn2", "space_group": "Imma", "share_of_atoms": 0.2, "formation_energy_eV_per_atom": -0.4, "structure_is_from": "the Materials Project"}, {"formula": "LaCu2Zn3", "space_group": "P6/mmm", "share_of_atoms": 0.2, "formation_energy_eV_per_atom": -0.313, "structure_is_by_analogy": true}, {"formula": "LaMgZn2", "space_group": "Fm-3m", "share_of_atoms": 0.133, "formation_energy_eV_per_atom": -0.341, "structure_is_from": "the Materials Project"}], "energy_above_that_mixture_meV_per_atom": 67}, "structure": {"cell": {"a": 4.221, "c": 10.586}, "sites": [["La", "2g", 0, 0.5, 0.2676], ["Mg", "1a", 0, 0, 0], ["Cu", "1c", 0.5, 0.5, 0.5], ["Cu", "1d", 0, 0, 0.5], ["Cu", "2g", 0, 0.5, 0.8532], ["Zn", "1b", 0.5, 0.5, 0], ["Zn", "2g", 0, 0.5, 0.6174]], "relaxed_in": "r²SCAN", "before_relaxation": {"source": "a calculated one from the Alexandria database", "space_group": "P-4m2", "cell": {"a": 4.126, "c": 11.29}, "sites": [["La", "2g", 0, 0.5, 0.2615], ["Mg", "1a", 0, 0, 0], ["Cu", "1c", 0.5, 0.5, 0.5], ["Cu", "1d", 0, 0, 0.5], ["Cu", "2g", 0, 0.5, 0.8506], ["Zn", "1b", 0.5, 0.5, 0], ["Zn", "2g", 0, 0.5, 0.6248]]}}, "notes_on_the_results": {"notes": ["DFT reaches this structure both by itself and after a learned potential has taken the relaxation's first steps. No distortion of lower symmetry was looked for, except any that an order of spins or orbitals brings, so the crystal may be unstable against one.", "No lower state came from starting with parallel or opposed spins."]}, "run_times": {"relaxation_and_ground_state": ["The learned potential PET-MAD, first guess at the structure, which DFT may not use (10 atoms): 12 s on 4 vCPUs (Intel Xeon).", "r²SCAN single point, 9 runs (10 atoms): from 12 s (192 k-points, light settings) to 45 s (64 k-points, spin-polarised) on 4 vCPUs (AMD EPYC), summing to 4.0 min.", "r²SCAN single point, 4 runs (20 atoms, spin-polarised, light settings): from 23 s (98 k-points) to 36 s (96 k-points) on 16 vCPUs (AMD EPYC), summing to 1.8 min.", "r²SCAN relaxation, 3 runs (10 atoms): from 16 s (100 k-points, 2 steps) to 38 s (196 k-points, 7 steps) on 4 vCPUs (AMD EPYC), summing to 82 s.", "r²SCAN relaxation (10 atoms, 486 k-points, 6 steps): 21 s on 16 vCPUs (AMD EPYC).", "r²SCAN single point with band energies (10 atoms, 256 k-points, bands at 126 k-points): 12 s on 16 vCPUs (AMD EPYC).", "Together these used 59 vCPU-minutes."]}}